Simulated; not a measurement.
{"formula": "Sr2(VO)3(SeO3)5", "space_group": "Pnma", "property": "the gap in a hybrid made for molecules, with unscreened exchange at long range", "method": {"name": "a long-range corrected hybrid, starting from the crystal as relaxed in r²SCAN+U (U = 1 eV on V)", "program": "dft", "settings": {"hybrid": "LC-wPBE"}, "run_in": "LC-ωPBE", "as_run": ["The DFT code calculated the crystal as relaxed in r²SCAN+U, with no atom moved and in its magnetic order, in LC-ωPBE, which has no exact exchange at short range and 100% at long range, on PBE."], "in_general": "CAM-B3LYP (Yanai et al., 2004) and LC-ωPBE (Vydrov and Scuseria, 2006) lack a crystal's screening. Spin–orbit coupling and zero-point motion are left out. Allowing for those, in our tests CAM-B3LYP's gaps were 1 to 3 eV too wide in semiconductors and main-group oxides, and LC-ωPBE's 4 to 5, reaching 5 and 7 with partly filled d shells. CAM-B3LYP was within about 1 eV in alkali halides and alkaline-earth fluorides. The DFT code gives the levels and the moments. Our own scripts find the band edges, taking levels between the k-mesh's points from a like hybrid of shorter range."}, "notes": ["The DFT code calculated the crystal as relaxed in r²SCAN+U, with no atom moved and in its magnetic order, in LC-ωPBE, which has no exact exchange at short range and 100% at long range, on PBE."], "structure": {"cell": {"a": 16.825, "b": 10.676, "c": 9.076}, "sites": [["Sr", "4c", 0.1906, 0.25, 0.1056], ["Sr", "4c", 0.2811, 0.25, 0.6421], ["V", "4c", 0.4781, 0.25, 0.5213], ["V", "8d", 0.1591, 0.5072, 0.4666], ["Se", "4c", 0.0615, 0.25, 0.5993], ["Se", "8d", 0.0476, 0.0193, 0.1816], ["Se", "8d", 0.1844, 0.5205, 0.8189], ["O", "4c", 0.0418, 0.25, 0.7785], ["O", "4c", 0.432, 0.25, 0.366], ["O", "8d", 0.0598, 0.1151, 0.0296], ["O", "8d", 0.086, 0.6028, 0.4551], ["O", "8d", 0.0913, 0.6151, 0.1174], ["O", "8d", 0.1231, 0.0855, 0.2795], ["O", "8d", 0.1311, 0.13, 0.5996], ["O", "8d", 0.2164, 0.5667, 0.646], ["O", "8d", 0.2395, 0.62, 0.9191], ["O", "8d", 0.248, 0.1052, 0.8581]], "relaxed_in": "r²SCAN+U (U = 1 eV on V)", "starting_structure": "a measured one from the Crystallography Open Database"}, "values": {"band_gap_by_LC-ωPBE_in_eV": 9.87}, "notes_on_the_results": {"notes": ["Band gap (LC-ωPBE): 9.87 eV, direct, at Γ. The valence bands are as high at a point near k = (0, 0, 0.33), to within 0.01 eV. r²SCAN+U's own gap is 2.42 eV, and direct. Here k is in the reciprocal axes of the conventional cell.", "Moments in LC-ωPBE: V1 0.71 (0.72 before), V2 0.71 (0.71 before) μB, with a net moment of 0.00 μB per formula unit."]}, "run_times": {"this_calculation": ["LC-ωPBE single point (112 atoms, 4 k-points, spin-polarised): 3.1 h on 32 vCPUs (AMD EPYC).", "The DFT code, double-range-separated hybrid single point with band energies (112 atoms, 4 k-points, bands at 2 k-points, spin-polarised): 34 min on 32 vCPUs (AMD EPYC).", "Together these used 118 vCPU-hours."]}}